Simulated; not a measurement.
{"formula": "GeSbP", "space_group": "Pm", "property": "electric field gradients and quadrupole couplings", "method": {"name": "r²SCAN+rVV10", "program": "dft", "known_error": "In our tests on 74 crystals, 83 quadrupole couplings of various elements lay typically 10% from the measured ones, and within 25% four times in five, though small ones can be far off."}, "notes": ["The gradients are for atoms at rest. Vzz is the tensor's principal value of largest size. A coupling is the size of eQVzz/h, for the isotope's tabulated quadrupole moment Q (Stone, IAEA, INDC(NDS)-0833, 2021). A site's number counts its element's sites in the structure's order.", "Spin–orbit coupling is left out, which can move the gradients at and beside Sb. In our tests it moved some heavy elements' by next to nothing, and Bi's in Bi₂Se₃ by over half."], "caution": "Some of these results are doubtful; see the notes after them.", "structure": {"cell": {"a": 5.907, "b": 3.759, "c": 7.012, "beta": 101.31}, "sites": [["Ge", "1a", 0, 0, 0], ["Ge", "1b", 0.4553, 0.5, 0.8095], ["Sb", "1a", 0.1297, 0, 0.3887], ["Sb", "1b", 0.4925, 0.5, 0.4339], ["P", "1a", 0.5991, 0, 0.0004], ["P", "1b", 0.0549, 0.5, 0.8091]], "relaxed_in": "r²SCAN+rVV10", "starting_structure": "a calculated one from the Alexandria database"}, "values": {"sites": {"Ge1": {"Vzz_1e21_V_per_m2": 1.08, "asymmetry": 0.53, "isotope": "73Ge", "quadrupole_coupling_size_MHz": 5.12, "highest_NQR_line_MHz": 0.833}, "Ge2": {"Vzz_1e21_V_per_m2": -1.91, "asymmetry": 0.63, "isotope": "73Ge", "quadrupole_coupling_size_MHz": 9.07, "highest_NQR_line_MHz": 1.46}, "Sb1": {"Vzz_1e21_V_per_m2": -11.1, "asymmetry": 0.97, "isotope": "121Sb", "quadrupole_coupling_size_MHz": 146, "highest_NQR_line_MHz": 38.9}, "Sb2": {"Vzz_1e21_V_per_m2": -10.1, "asymmetry": 0.92, "Vzz_axis": "at 55° to its shortest bond (to Ge)", "isotope": "121Sb", "quadrupole_coupling_size_MHz": 133, "highest_NQR_line_MHz": 35.6}, "P1": {"Vzz_1e21_V_per_m2": -6.29, "asymmetry": 0.14}, "P2": {"Vzz_1e21_V_per_m2": -6.11, "asymmetry": 0.09}}}, "ground_state": {"method": "r²SCAN+rVV10", "program": "dft", "energy_above_hull_meV_per_atom": 82, "magnetic_order": "none"}, "notes_on_the_results": {"notes": ["By Löwdin's projections, Sb1's p orbital along the axis of Vzz holds 1.16 electrons, and the two across it 0.98 each on average; Sb2's p orbital along the axis of Vzz holds 1.13 electrons, and the two across it 0.97 each on average. These counts move charge from anions to cations, so they compare only between sites with like neighbours, and to about 0.03 electron. In our tests an imbalance of under 0.2 electron followed the gradient poorly.", "Where the asymmetry is near 1, Vzz's sign and axis say little.", "The remaining notes are on the crystal's structure and ground state.", "In r²SCAN+rVV10, a gap as narrow as this crystal's is often half the real one, or less."]}, "run_times": {"this_property": ["r²SCAN+rVV10 single point with electric field gradients (6 atoms, 252 k-points): 12 s on 4 vCPUs (AMD EPYC).", "r²SCAN+rVV10 single point (6 atoms, 252 k-points): 17 s on 4 vCPUs (AMD EPYC).", "Together these used 1.9 vCPU-minutes."]}}